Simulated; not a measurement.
{"formula": "Sn2P2Se6", "space_group": "P2_1/c", "property": "relaxed structure and ground state", "method": {"name": "PBEsol", "program": "dft", "in_general": "The crystal is relaxed with density functional theory in a plane-wave PAW code, using PBEsol, a GGA functional, with spin. DFT starts from a learned potential's guess (PET-MAD or PET-OMat) where that lies near the starting structure, and from the starting structure too where the guess goes far. A few collinear magnetic orders are tried wherever a moment survives, and the relaxation keeps the starting symmetry unless such an order lowers it. All this is at 0 K, for perfectly ordered crystals, without zero-point energy, spin–orbit coupling, a Hubbard U or long-range dispersion forces."}, "notes": ["Its formula, as written here, counts as 2 formula units."], "structure": {"cell": {"a": 6.841, "b": 7.631, "c": 11.494, "beta": 124.91}, "sites": [["Sn", "4e", 0.2034, 0.1183, 0.2329], ["P", "4e", 0.1295, 0.6066, 0.0652], ["Se", "4e", 0.111, 0.1913, 0.945], ["Se", "4e", 0.2811, 0.7028, 0.9524], ["Se", "4e", 0.3857, 0.0119, 0.7749]], "relaxed_in": "PBEsol", "starting_structure": "a measured one from the Crystallography Open Database", "before_relaxation": {"space_group": "P2_1/c", "cell": {"a": 6.81, "b": 7.679, "c": 11.706, "beta": 124.47}, "sites": [["Sn", "4e", 0.2158, 0.1251, 0.254], ["P", "4e", 0.1249, 0.6062, 0.0649], ["Se", "4e", 0.1083, 0.1916, 0.944], ["Se", "4e", 0.2862, 0.6979, 0.9585], ["Se", "4e", 0.3787, 0.0075, 0.7693]]}}, "values": {"volume_Å3_per_atom": 24.6, "density_g_per_cm3": 5.22, "formation_energy_eV_per_atom": -0.251, "band_gap_eV": 1.14, "least_direct_gap_eV": 1.34, "magnetic_order": "none"}, "measured": ["Measured at an unlisted temperature: a = 6.810 Å, b = 7.679 Å, c = 11.706 Å and β = 124.47° (Soviet Physics, Crystallography 33, 761, 1988; COD 1540830). The relaxed volume is 2.5% smaller. In the measured cell, the relaxed fractional coordinates put every atom within 0.22 Å of its measured place."], "notes_on_the_results": {"notes": ["Relaxed Sn₂P₂Se₆ (its formula unit is taken as SnPSe₃): space group P2_1/c, 20 atoms in the primitive cell, 24.60 Å³ per atom, 5.22 g/cm³", "Neighbours: Sn has 8 Se at 3.01 to 3.37 Å. P has 3 Se (1 at 2.20 and 2 at 2.21 Å) and 1 P at 2.24 Å. Se1 has 1 P at 2.21 Å and 3 Sn (1 at 3.04, 1 at 3.06 and 1 at 3.20 Å). Se2 has 1 P at 2.20 Å and 3 Sn (1 at 3.05, 1 at 3.33 and 1 at 3.37 Å). Se3 has 1 P at 2.21 Å and 2 Sn at 3.01 and 3.03 Å. The shortest Sn–P distance is 3.52 Å.", "DFT ends in this structure both from the starting structure and from a learned potential's guess.", "Formation energy: −0.251 eV per atom, from white Sn (space group I4_1/amd; PBEsol puts this form 26 meV per atom lower than grey Sn), black P (space group Cmce; measured enthalpies usually start from red P or else from white P, which lies higher) and trigonal Se (space group P3_121).", "Magnetism: no moments survive from a start with parallel spins.", "Band gap (PBEsol): 1.14 eV, indirect, from a point near k = (0, 0.33, 0) to a point near k = (0.38, 0, −0.62). The least direct gap is 1.34 eV, at a point near k = (0.42, 0, −0.64). Here k is in the reciprocal axes of the conventional cell."]}, "run_times": {"this_calculation": ["PBEsol single point, 2 runs (20 atoms, 24 k-points, spin-polarised): 18 to 26 s each on 4 vCPUs (AMD EPYC).", "PBEsol relaxation, 2 runs (20 atoms): 15 s (90 k-points, 3 steps) and 29 s (24 k-points, 14 steps) on 16 vCPUs (Intel Xeon).", "PBEsol relaxation, 2 runs (20 atoms, 12 k-points): 21 s (10 steps) and 26 s (6 steps) on 4 vCPUs (AMD EPYC).", "PBEsol single point with band energies, 3 runs (20 atoms, 24 k-points): from 11 s (bands at 40 k-points) to 16 s (bands at 71 k-points) on 16 vCPUs (Intel Xeon), summing to 42 s.", "PBEsol single point with band energies (20 atoms, 24 k-points, bands at 10 k-points): 15 s on 4 vCPUs (AMD EPYC).", "Together these used 30 vCPU-minutes."]}}